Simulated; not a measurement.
{"material": "GaN with Y on 8.33% of the cation sites, as a (0001) film at -3% biaxial strain", "series": ["GaN with 4 X on cation sites, in a cell of 48 formula units, as a film at -3% strain: the element X changes", "Wurtzites with 4 Y on cation sites, in a cell of 48 formula units, as a film at -3% strain: the host changes", "GaN with 4 Y on cation sites, in a cell of 48 formula units, as a film: the strain changes", "GaN with n Y on cation sites, in a cell of 48 formula units, as a film at -3% strain: the number n changes"], "method": "Plane-wave PAW DFT in our DFT code, with static nuclei, in a neutral periodic cell of 48 formula units, Ga44Y4N48. Structures were searched with the learned potential PET-MAD, which also proposed the steps, and relaxed on r²SCAN+rVV10's forces at the k-point (¼, ¼, ¼). Values in r²SCAN, PBEsol and LDA are each relaxed again in that functional, on its own lattice, and HSE06's are single points on the r²SCAN+rVV10 structures. Energies, gaps and charges are taken on four k-points that include Γ, after a search for lower electronic states, which also tries spin in the main method, and in the others if the gap is narrow. A gap is between the last filled and the first empty level there, a defect's included. The smooth cutoff is centred at 570 eV, or 510 eV in HSE06. The film is a bulk cell with no surfaces, whose plane is held at this strain from the same composition's stress-free wurtzite phase (positive is tensile). Its height is free. The cations are in one fixed quasi-random arrangement. VASP 6.6.1 repeated the r²SCAN+rVV10 points at (¼, ¼, ¼) and 600 eV. Coordinations are Hoppe's effective ones, with their weighted bond lengths. The layered structure is the wurtzite's own cell, relaxed with each column's mean buckling held at zero, so it needn't be a minimum. Two cells' levels are lined up by the mean electrostatic potential at their N atoms. There is no vibrational, surface or interface energy.", "known_errors": ["The checks against measurements give mean differences, for r²SCAN+rVV10 unless another method is named. Our marks were set beforehand. A value's is in brackets, and changes between compositions or stresses have to be within 50% of their size, with 80% going the right way.", "The lattice constant a, against AlScN and GaScN films: 0.8% off on 13 values (mark 1%); the changes are 31% off; 9 of 9 go the right way. This met our marks.", "The ratio c/a, against AlScN, AlBN, GaScN and ZnMgO films: 0.9% off on 20 values (mark 1.5%); the changes are 33% off; 12 of 12 go the right way. This met our marks.", "The HSE06 gap, against AlScN, AlBN, AlYN and ZnMgO films: 12% off on 13 values (mark 10%); the changes are 39% off; 7 of 8 go the right way. This missed our marks.", "The dopant's share past which rock salt is lower than wurtzite, against where it first appears in films: 33% off on 4 values (mark 25%). This missed our marks. It's 49% against 35 to 40% in AlScN, 37% against 58% in ZnMgO, and 19% against 30% in AlCrN.", "Other dopants weren't checked, nor the effects of vacancies or strain.", "VASP's r²SCAN+rVV10 differs by 1% on 7 energies (of 339 meV per formula unit on average).", "In undoped crystals, on 33 energies (of 350 meV per formula unit on average), the differences from the RPA are 3% for r²SCAN+rVV10, 5% for r²SCAN, 9% for PBEsol, 6% for LDA and 4% for HSE06.", "A doped cell's stress-free phases are searched twice, the second time harder. So a lower form may remain.", "Another quasi-random arrangement of the dopants changed 36 energies between phases by 5% on average, and 27 meV per formula unit at most."], "energy_over_the_wurtzite_phase_meV_per_formula_unit": {"layered hexagonal (held flat)": {"r²SCAN+rVV10": 618.2, "r²SCAN": 577.4, "PBEsol": 582.0, "LDA": 617.3, "HSE06": 596.5, "r²SCAN+rVV10 in VASP": 621.8, "methods_agree_on_the_sign": "yes"}}, "lowest_of_these": {"r²SCAN+rVV10": "wurtzite", "r²SCAN": "wurtzite", "PBEsol": "wurtzite", "LDA": "wurtzite", "HSE06": "wurtzite", "r²SCAN+rVV10 in VASP": "wurtzite"}, "changes": {"from": "GaN with Y on 8.33% of the cation sites, as a (0001) film at 0% biaxial strain", "the layered hexagonal (held flat) phase's energy over the wurtzite phase's, in meV per formula unit": {"r²SCAN+rVV10": 110.4, "PBEsol": 101.1, "LDA": 111.5, "HSE06": 90.9, "methods_agree_on_the_sign": "yes"}, "the wurtzite phase's gap, in eV": {"r²SCAN+rVV10": 0.1, "r²SCAN": 0.11, "PBEsol": 0.08, "LDA": 0.06, "HSE06": 0.12, "methods_agree_on_the_sign": "yes"}, "the wurtzite phase's last filled and first empty levels, in eV": {"HSE06": [0.04, 0.16]}}, "phases": {"wurtzite": {"search": "PET-MAD relaxed 17 starts, of which 17 kept this phase, and r²SCAN+rVV10 refined 1.", "r²SCAN+rVV10": {"a_A": 3.135, "c_A": 5.315, "c_over_a": 1.696, "mean_u": 0.37, "least_and_most_buckling_of_a_column_A": [0.57, 0.75], "volume_per_cation_site_A3": 22.61, "by_element": {"Ga": {"coordination": 4.0, "bond_A": 1.926, "bader_charge_e": 1.66}, "Y": {"coordination": 4.0, "bond_A": 2.17, "bader_charge_e": 1.98}, "N": {"coordination": 3.9, "bond_A": 1.934, "bader_charge_e": -1.69}}, "mean_stress_in_the_plane_GPa": -12.6}, "r²SCAN": {"a_A": 3.142, "c_A": 5.324}, "PBEsol": {"a_A": 3.139, "c_A": 5.324}, "LDA": {"a_A": 3.11, "c_A": 5.279}, "gap_eV": {"r²SCAN+rVV10": 2.45, "r²SCAN": 2.45, "PBEsol": 1.98, "LDA": 2.19, "HSE06": 3.33}}, "layered hexagonal (held flat)": {"r²SCAN+rVV10": {"a_A": 3.135, "c_A": 5.837, "c_over_a": 1.862, "mean_u": 0.5, "least_and_most_buckling_of_a_column_A": [0.0, 0.0], "volume_per_cation_site_A3": 24.83, "by_element": {"Ga": {"coordination": 3.2, "bond_A": 1.851, "bader_charge_e": 1.64}, "Y": {"coordination": 4.2, "bond_A": 2.219, "bader_charge_e": 2.04}, "N": {"coordination": 3.0, "bond_A": 1.854, "bader_charge_e": -1.67}}, "mean_stress_in_the_plane_GPa": -16.8}, "r²SCAN": {"a_A": 3.142, "c_A": 6.07}, "PBEsol": {"a_A": 3.139, "c_A": 5.854}, "LDA": {"a_A": 3.11, "c_A": 5.777}, "gap_eV": {"r²SCAN+rVV10": 1.98, "r²SCAN": 1.91, "PBEsol": 1.57, "LDA": 1.7, "HSE06": 2.84}, "last_filled_and_first_empty_levels'_shifts_from_the_wurtzite_phase_eV": {"HSE06": [-0.08, -0.57]}}}, "r²SCAN+rVV10_structure_of_the_wurtzite_phase": {"cell_A": [[9.404, 0.0, 0.0], [0.0, 10.859, 0.0], [0.0, 0.0, 10.63]], "fractional_positions": {"Ga": "0.9983 0.0023 0.9999; 0.1645 0.2507 0.9986; 0.0014 0.1678 0.2497; 0.1599 0.4160 0.2463; 0.9955 0.9993 0.4988; 0.1603 0.2513 0.4986; 0.9995 0.1668 0.7485; 0.1635 0.4171 0.7546; 0.9974 0.5009 0.9995; 0.1637 0.7498 0.0007; 0.0015 0.6674 0.2488; 0.1618 0.9164 0.2448; 0.9942 0.4986 0.5003; 0.1599 0.7534 0.4981; 0.0014 0.6647 0.7496; 0.1609 0.9144 0.7568; 0.3318 0.0005 0.9998; 0.5004 0.2467 0.0071; 0.3290 0.1710 0.2458; 0.5052 0.4104 0.2451; 0.5063 0.2461 0.4915; 0.3298 0.1616 0.7536; 0.3294 0.5028 0.0100; 0.4972 0.7516 0.9943; 0.3292 0.6759 0.2469; 0.4999 0.9208 0.2421; 0.5042 0.7537 0.5072; 0.3282 0.6702 0.7538; 0.5015 0.9165 0.7566; 0.6685 0.0014 0.9986; 0.8330 0.2497 0.9986; 0.6701 0.1643 0.2492; 0.8363 0.4119 0.2503; 0.6745 0.9967 0.4973; 0.8336 0.2487 0.4986; 0.6680 0.1589 0.7456; 0.8389 0.4150 0.7505; 0.6698 0.4996 0.0033; 0.8365 0.7529 0.9951; 0.8384 0.9207 0.2478; 0.6760 0.4968 0.5046; 0.8368 0.7504 0.5072; 0.6707 0.6689 0.7492; 0.8360 0.9175 0.7501", "Y": "0.3367 0.0006 0.5010; 0.5028 0.4069 0.7603; 0.3321 0.5020 0.4891; 0.6652 0.6722 0.2564", "N": "0.0007 0.0052 0.1823; 0.1639 0.2520 0.1805; 0.9980 0.1638 0.4345; 0.1432 0.4092 0.4255; 0.0006 0.0012 0.6840; 0.1671 0.2504 0.6853; 0.9992 0.1674 0.9324; 0.1653 0.4178 0.9393; 0.9968 0.5019 0.1826; 0.1629 0.7504 0.1825; 0.9975 0.6637 0.4348; 0.1485 0.9128 0.4255; 0.0012 0.4988 0.6848; 0.1637 0.7520 0.6838; 0.0002 0.6657 0.9325; 0.1634 0.9164 0.9399; 0.3296 0.0033 0.1864; 0.5015 0.2434 0.1874; 0.3302 0.1867 0.4250; 0.5239 0.4088 0.4281; 0.3294 0.9941 0.7076; 0.4976 0.2245 0.6719; 0.3329 0.1689 0.9375; 0.4967 0.4170 0.9645; 0.3327 0.5023 0.1979; 0.4829 0.7604 0.1718; 0.3343 0.6929 0.4282; 0.5226 0.9088 0.4229; 0.3212 0.5067 0.6943; 0.4984 0.7506 0.6915; 0.3299 0.6670 0.9370; 0.5013 0.9196 0.9379; 0.6701 0.0001 0.1815; 0.8353 0.2474 0.1832; 0.6722 0.1611 0.4323; 0.8347 0.4134 0.4340; 0.6683 0.9936 0.6828; 0.8320 0.2488 0.6837; 0.6655 0.1682 0.9316; 0.8333 0.4155 0.9338; 0.6720 0.4870 0.1819; 0.8503 0.7603 0.1755; 0.6687 0.6650 0.4619; 0.8358 0.9125 0.4330; 0.6830 0.5051 0.6848; 0.8383 0.7524 0.6897; 0.6670 0.6668 0.9362; 0.8337 0.9195 0.9326"}}, "run_times": ["one phase's search with PET-MAD, and its r²SCAN+rVV10 relaxations in our DFT code (96 atoms): 141 s on 4 vCPUs (AMD EPYC).", "one phase's search with PET-MAD, and its r²SCAN+rVV10 relaxations in our DFT code (96 atoms): 112 s on 8 vCPUs (AMD EPYC).", "one phase's r²SCAN+rVV10 relaxations in our DFT code as a clamped film, with starts and steps from PET-MAD (96 atoms): 168 s on 8 vCPUs (AMD EPYC 9755).", "one route's r²SCAN+rVV10 relaxations and elastic bands in our DFT code, with starts and steps from PET-MAD (96 atoms): 2,033 s on 8 vCPUs (Intel Xeon).", "r²SCAN+rVV10 single points in our DFT code, with a search for lower electronic states and Bader charges (96 atoms): 1,082 s on 8 vCPUs (Intel Xeon).", "the phases, bands and saddle relaxed again in r²SCAN, in our DFT code, with steps from PET-MAD (96 atoms): 1,336 s on 8 vCPUs (AMD EPYC).", "r²SCAN single points in our DFT code, with a search for lower electronic states (96 atoms): 510 s on 8 vCPUs (Intel Xeon).", "the phases, bands and saddle relaxed again in PBEsol, in our DFT code, with steps from PET-MAD (96 atoms): 1,621 s on 8 vCPUs (Intel Xeon).", "PBEsol single points in our DFT code, with a search for lower electronic states (96 atoms): 81 s on 8 vCPUs (AMD EPYC 9755).", "the phases, bands and saddle relaxed again in LDA, in our DFT code, with steps from PET-MAD (96 atoms): 435 s on 8 vCPUs (AMD EPYC).", "LDA single points in our DFT code, with a search for lower electronic states (96 atoms): 112 s on 8 vCPUs (Intel Xeon).", "HSE06 single points in our DFT code, with a search for lower electronic states (96 atoms): 31 s on one H100."]}